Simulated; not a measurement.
{"formula": "YMg4Rh5", "space_group": "P4/mmm", "property": "relaxed structure and formation energy", "method": {"name": "r²SCAN", "program": "dft", "known_error": "On alloys and other crystals with few anions or none in our tests, it missed measured formation enthalpies by 0.05 eV per atom and volumes by 1.5% on average. Its competing phases and elements may have used any of our builds. Put on one zero, their energies agreed within 0.13 meV per atom in nine of ten, but about one magnetic run in fifty ended in another state."}, "notes": ["A learned potential took the relaxation's first steps, and DFT finished it. No distortion of lower symmetry was looked for, except any that an order of spins or orbitals brings, so the crystal may be unstable against one.", "The hull is built from a list of measured and predicted phases of these elements, in the same method. Most of those were relaxed by a learned potential and then loosely by DFT, which in a few left the potential's cell as it was.", "In our tests the cohesive energies of 22 transition metals missed by 0.4 eV per atom on average, and a compound carries its elements' errors in proportion.", "The states at the Fermi level are averaged over about 0.1 eV.", "A label such as Mg1 counts that element's sites, in the structure's order.", "The formation energy is relative to hcp Y (ferromagnetic in r²SCAN, unlike the real metal; the moments lower that metal by about 40 meV per Y atom), hcp Mg and fcc Rh.", "Our list of phases has no other structure of this formula, so none was compared."], "values": {"formation_energy_eV_per_atom": -0.537, "energy_above_hull_meV_per_atom": 30, "cohesive_energy_eV_per_atom": 4.35, "band_gap_eV": 0.0, "states_at_fermi_level_per_eV_per_atom": 0.43, "unenhanced_sommerfeld_coefficient_mJ_per_K2_per_mol_of_atoms": 1.0, "density_g_per_cm3": 7.37, "volume_Å3_per_atom": 15.79, "magnetic_order": "none", "dimensions_of_bonding": 3, "is_polar": false, "nearest_neighbours_Å": {"Mg–Rh": 2.68, "Y–Rh": 2.86}, "neighbours": {"Y": "8 Rh at 2.86 Å, 4 Y at 3.19 Å and 2 Mg at 3.30 Å", "Mg1": "8 Rh (4 at 2.68 and 4 at 2.73 Å), 5 Mg (1 at 2.97 and 4 at 3.19 Å) and 1 Y at 3.30 Å", "Mg2": "8 Rh at 2.71 Å and 6 Mg (1 at 2.97, 1 at 2.99 and 4 at 3.19 Å)", "Rh1": "8 Mg at 2.71 Å and 6 Rh (2 at 3.00 and 4 at 3.19 Å)", "Rh2": "4 Mg at 2.73 Å, 4 Y at 2.86 Å and 5 Rh (1 at 3.00 and 4 at 3.19 Å)", "Rh3": "8 Mg (4 at 2.68 and 4 at 2.71 Å) and 2 Rh at 3.00 Å"}, "lowest_mixture_of_other_formulas": [{"formula": "YMg2Rh3", "space_group": "P-3m1", "share_of_atoms": 0.6, "formation_energy_eV_per_atom": -0.634, "structure_is_from": "our own calculations"}, {"formula": "MgRh", "space_group": "Pm-3m", "share_of_atoms": 0.4, "formation_energy_eV_per_atom": -0.467, "structure_is_from": "the Materials Project"}], "energy_above_that_mixture_meV_per_atom": 30}, "structure": {"cell": {"a": 3.189, "c": 15.527}, "sites": [["Y", "1a", 0, 0, 0], ["Mg", "2g", 0, 0, 0.2126], ["Mg", "2g", 0, 0, 0.4037], ["Rh", "1d", 0.5, 0.5, 0.5], ["Rh", "2h", 0.5, 0.5, 0.1131], ["Rh", "2h", 0.5, 0.5, 0.3065]], "relaxed_in": "r²SCAN", "before_relaxation": {"source": "a calculated one from the Alexandria database", "space_group": "P4/mmm", "cell": {"a": 3.217, "c": 15.678}, "sites": [["Y", "1a", 0, 0, 0], ["Mg", "2g", 0, 0, 0.2129], ["Mg", "2g", 0, 0, 0.4038], ["Rh", "1d", 0.5, 0.5, 0.5], ["Rh", "2h", 0.5, 0.5, 0.1131], ["Rh", "2h", 0.5, 0.5, 0.3069]]}}, "notes_on_the_results": {"notes": ["No lower state came from starting with parallel or opposed spins."]}, "run_times": {"relaxation_and_ground_state": ["The learned potential PET-MAD, first guess at the structure, which DFT may not use (10 atoms): 16 s on 4 vCPUs (AMD EPYC).", "r²SCAN single point, 7 runs (10 atoms): from 14 s (256 k-points, light settings) to 24 s (256 k-points, spin-polarised, light settings) on 4 vCPUs (AMD EPYC), summing to 2.2 min.", "r²SCAN single point, 4 runs (20 atoms, 128 k-points, spin-polarised, light settings): 7 to 18 s each on 16 vCPUs (AMD EPYC), summing to 45 s.", "r²SCAN relaxation (10 atoms, 256 k-points, 4 steps): 6 s on 16 vCPUs (AMD EPYC).", "r²SCAN single point with band energies (10 atoms, 288 k-points, bands at 162 k-points): 11 s on 16 vCPUs (AMD EPYC).", "Together these used 27 vCPU-minutes."]}}